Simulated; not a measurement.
{"formula": "CaLu2O4", "space_group": "Fd-3m", "property": "Seebeck coefficient against doping and temperature", "of": {"carriers": "holes"}, "method": {"name": "Boltzmann equation at a constant relaxation time, on HSE06's bands with spin–orbit coupling", "program": "The DFT code and BoltzTraP2 26.3.1", "known_error": "In our only tests with gaps over 1 eV in r²SCAN, on three oxides and TiCoSb, whose gaps reach 2.2 eV, it fell short of all 14 measured coefficients, typically by a third. Our tests had bands that were fitted to HSE06's levels at fewer k-points."}, "notes": ["Each mass is that of one parabolic band with as many holes and the same conductivity or Seebeck coefficient.", "While one sign of carrier conducts, the coefficient depends on how the relaxation time changes with energy, and not on its length. The second set of values has scattering in proportion to the density of states, which in doped crystals missed measurements by more, nearly always falling short, and sometimes had the wrong sign.", "Doping only moves the Fermi level in the static crystal's bands, which is crude at 10²¹ per cm³. Phonon drag and polarons are left out, and whether the crystal can be so doped or so heated isn't calculated.", "The remaining notes are on the crystal's structure and ground state.", "The gap in r²SCAN is typically 20 to 30% too narrow, by our tests."], "caution": "Some of these results are doubtful; see the notes after them.", "values": {"net_doping_per_cm3": [1e+18, 1e+19, 1e+20, 1e+21], "seebeck_coefficient_microvolt_per_K": {"300 K": [781, 583, 386, 197], "600 K": [849, 651, 453, 255], "900 K": [880, 681, 483, 284]}, "seebeck_coefficient_with_scattering_by_density_of_states_microvolt_per_K": {"300 K": [715, 517, 320, 138], "600 K": [820, 621, 424, 232], "900 K": [869, 670, 472, 276]}, "conductivity_over_relaxation_time_1e18_per_ohm_m_s": {"300 K": [0.014, 0.14, 1.4, 13], "600 K": [0.0096, 0.096, 0.96, 9.2], "900 K": [0.0076, 0.076, 0.76, 7.4]}, "fermi_level_below_the_valence_band_top_eV": {"300 K": [-0.17, -0.11, -0.05, 0.02], "600 K": [-0.4, -0.29, -0.17, -0.04], "900 K": [-0.65, -0.47, -0.3, -0.11]}, "conductivity_mass_in_electron_masses": {"300 K": [2.1, 2.1, 2.1, 2.2], "600 K": [2.9, 2.9, 2.9, 3.1], "900 K": [3.7, 3.7, 3.7, 3.8]}, "seebeck_mass_in_electron_masses": {"300 K": [9.3, 9.3, 9.3, 9.3], "600 K": [7.9, 7.9, 7.8, 7.6], "900 K": [6.6, 6.6, 6.6, 6.5]}, "highest_power_factor_over_relaxation_time_1e10_W_per_m_K2_s": {"300 K": 49, "600 K": 60, "900 K": 60}, "doping_at_that_power_factor_per_cm3": {"300 K": 1e+21, "600 K": 1e+21, "900 K": 1e+21}, "seebeck_coefficient_at_that_power_factor_microvolt_per_K": {"300 K": 197, "600 K": 255, "900 K": 284}, "gap_of_these_bands_eV": 5.41}, "structure": {"origin_choice": 2, "cell": {"a": 9.426}, "sites": [["Ca", "8a", 0.125, 0.125, 0.125], ["Lu", "16d", 0.5, 0.5, 0.5], ["O", "32e", 0.2638, 0.2638, 0.2638]], "relaxed_in": "r²SCAN", "starting_structure": "a calculated one from the Open Quantum Materials Database"}, "ground_state": {"method": "r²SCAN", "program": "dft", "energy_above_hull_meV_per_atom": 36, "magnetic_order": "none"}, "notes_on_the_results": {"notes": ["HSE06's levels were calculated at every k-point. A rough fit to them, from r²SCAN's bands, served only to choose the first of those k-points.", "The bands have a gap of 5.41 eV, against a gap of 3.95 eV in r²SCAN with spin–orbit coupling.", "Within 0.3 eV of their top, the valence bands have maxima at X (3 valleys, shared by 2 bands), at L (4 valleys, 0.07 eV lower), at Γ (one valley, shared by 3 bands, 0.07 eV lower), at L (4 valleys, 0.16 eV lower) and further off at other points. Valleys with a barrier of under 15 meV between them count as one. Where two bands cross, the interpolation can make the crossing look like a valley.", "The sums count the calculated bands' states within 1.2 eV of the band edges, with BoltzTraP2's limit on the Fermi function's argument (fd._FD_XMAX) set to 60. For the second set, our script finds the mean squared velocity at each energy in bins of 0.005 meV, on up to eight randomly shifted k-meshes.", "BoltzTraP2 interpolated the bands from 96 k-points that symmetry leaves distinct, and misses further points near the edges by about 3 meV. As a check, the sums were repeated with those further points in the interpolation, with other random shifts. That changes the given tables of Seebeck coefficients and conductivities by 1% or less, with a coefficient's size taken as at least 86 μV/K and at most 500.", "The highest power factor is sought among the dopings of 10¹⁷ to 10²¹ per cm³ that give the coefficient the carriers' own sign, and leave the Fermi level within 0.5 eV of the gap. At 300, 600 and 900 K it is still rising at one of those limits."]}, "run_times": {"this_property": ["r²SCAN+SOC single point with band energies, 5 runs (14 atoms, 4×4×4 k-mesh): from 6 s (bands at 10 k-points) to 15 s (bands at 53 k-points) on 16 vCPUs, summing to 60 s.", "r²SCAN+SOC single point with band energies (14 atoms, 4×4×4 k-mesh, bands at 3 k-points): 32 s on 4 vCPUs (Intel Xeon).", "Gaussian-process model of a hybrid's correction to the bands, 4 runs: 1 to 3 s each on 4 vCPUs (AMD EPYC), summing to 8 s.", "HSE06+SOC single point with band energies, 3 runs (14 atoms, 16 k-points, light settings): from 62 s to 1.8 min (both of those: bands at 12 k-points) on 16 vCPUs, summing to 4.4 min.", "HSE06+SOC single point with band energies, 4 runs (14 atoms, 16 k-points, light settings): from 87 s (bands at 5 k-points) to 22 min (bands at 73 k-points) on 16 vCPUs (Intel Xeon), summing to 42 min.", "BoltzTraP2, band interpolation and Boltzmann transport, 2 runs (14 atoms, 13 bands): 21 s (96 irreducible k-points) and 26 s (136 irreducible k-points) on 4 vCPUs (AMD EPYC).", "BoltzTraP2, band interpolation and search for valleys (14 atoms, 13 bands, 96 irreducible k-points): 3 s on 4 vCPUs (AMD EPYC).", "Together these used 13 vCPU-hours."]}}